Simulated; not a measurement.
{"formula": "Ca8Pd5Au", "space_group": "I-4", "property": "Mössbauer parameters", "of": {"nucleus": "197Au"}, "method": {"name": "r²SCAN", "program": "dft", "known_error": "Those of linear gold(I) were 11 to 38% too small, and those of square-planar gold(III) up to 1.9 mm/s off, most of all where the measured one is near zero."}, "notes": ["Spin–orbit coupling is left out, which can move the gradients at and beside Au. In our tests it moved some heavy elements' by next to nothing, and Bi's in Bi₂Se₃ by over half.", "The line was fitted to shifts from −1.47 to +2.45 mm/s, so one outside that range may be further off."], "values": {"sites": {"Au": {"isomer_shift_mm_per_s": null, "quadrupole_splitting_mm_per_s": -0.96, "Vzz_1e21_V_per_m2": -9.07, "asymmetry": 0, "Vzz_axis": "along c"}}}, "structure": {"cell": {"a": 8.892, "c": 8.841}, "sites": [["Ca", "8g", 0.0659, 0.3153, 0.9395], ["Ca", "8g", 0.0692, 0.1782, 0.3097], ["Pd", "2a", 0, 0, 0], ["Pd", "8g", 0.1277, 0.2488, 0.6245], ["Au", "2c", 0, 0.5, 0.25]], "relaxed_in": "r²SCAN", "starting_structure": "a calculated one from the Alexandria database"}, "ground_state": {"method": "r²SCAN", "program": "dft", "energy_above_hull_meV_per_atom": 66, "magnetic_order": "none"}, "notes_on_the_results": {"notes": ["The parameters are for atoms at rest. Velocities are for the γ ray of 77.3 keV. The splitting has the sign of eQVzz, for the ground level's tabulated quadrupole moment Q of +547 mb (Stone, IAEA, INDC(NDS)-0833, 2021).", "At Au the isomer shift comes out as +7.98 mm/s.", "By Löwdin's projections in the DFT code, Au's d orbitals hold 9.71 electrons, and dxy + dx²−y² − (dxz + dyz)/2 − dz² is −0.01, with z along the axis of Vzz. These counts move charge from anions to cations, so they compare only between sites with like neighbours, and to about 0.03 electron. A positive imbalance makes Vzz more positive, but uneven p orbitals, which aren't counted, often outweigh it.", "The isomer shift is against a source in Pt, from the density at the nucleus by a straight line that is fitted to the measured shifts of 12 sites. It misses those by nearly a fifth of their range, so the shift isn't given as a value."]}, "run_times": {"this_property": ["r²SCAN single point with electric field gradients (14 atoms, 500 k-points): 84 s on 4 vCPUs (Intel Xeon).", "r²SCAN single point with electric field gradients on a coarser k-mesh as a check (14 atoms, 256 k-points): 1.9 min on 4 vCPUs (Intel Xeon).", "r²SCAN single point (14 atoms, 256 k-points): 28 s on 16 vCPUs (AMD EPYC).", "Together these used 21 vCPU-minutes."]}}